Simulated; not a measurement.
{"formula": "LaMnPdSi2", "space_group": "I-4m2", "property": "magnetic ordering temperature, exchange couplings and magnons", "method": {"name": "r²SCAN linear response, with a classical Monte Carlo", "program": "The DFT code and UppASD 6.0.2"}, "notes": ["The spins are turned slightly, with all the electrons free to relax, and the energy is mapped on E = −Σ J e·e over pairs of unit vectors, so a positive J favours parallel spins.", "The Curie–Weiss temperature is much rougher than an ordering temperature, and can have the wrong sign where couplings compete.", "A coupling's neighbours are the number of such pairs that an atom of its first site has, on average.", "The remaining notes are on the crystal's structure and ground state.", "r²SCAN can give a metal moments that are too large, or that the real one lacks, and can choose the wrong order."], "caution": "Some of these results are doubtful; see the notes after them.", "values": {"curie_temperature_K": 313, "mean_field_temperature_K": 406, "curie_weiss_temperature_K": 406, "model_keeps_the_order": true, "magnon_bandwidth_meV": 90, "mean_spins_with_what_they_induce_μB": {"Mn": 4.05}, "chief_couplings": [{"pair": "Mn–Mn", "distance_Å": 4.23, "neighbours": 4, "J_meV": 5.1}, {"pair": "Mn–Mn", "distance_Å": 5.97, "neighbours": 8, "J_meV": 10.5}, {"pair": "Mn–Mn", "distance_Å": 5.97, "neighbours": 4, "J_meV": -1.3}, {"pair": "Mn–Mn", "distance_Å": 8.45, "neighbours": 4, "J_meV": -0.9}, {"pair": "Mn–Mn", "distance_Å": 8.45, "neighbours": 16, "J_meV": 0.4}, {"pair": "Mn–Mn", "distance_Å": 9.45, "neighbours": 8, "J_meV": -1.0}, {"pair": "Mn–Mn", "distance_Å": 11.16, "neighbours": 8, "J_meV": 0.7}, {"pair": "Mn–Mn", "distance_Å": 11.95, "neighbours": 4, "J_meV": 0.7}, {"pair": "Mn–Mn", "distance_Å": 11.95, "neighbours": 24, "J_meV": 0.1}]}, "structure": {"cell": {"a": 4.226, "c": 10.333}, "sites": [["La", "2a", 0, 0, 0], ["Mn", "2c", 0, 0.5, 0.25], ["Pd", "2d", 0, 0.5, 0.75], ["Si", "4e", 0, 0, 0.382]], "relaxed_in": "r²SCAN", "starting_structure": "a calculated one from the Open Quantum Materials Database"}, "ground_state": {"method": "r²SCAN", "program": "dft", "energy_above_hull_meV_per_atom": 0, "magnetic_order": "ferromagnetic"}, "notes_on_the_results": {"notes": ["In this calculation it is a metal. The moments on La (0.12 μB) and Pd (0.10 μB) count as induced, and not as spins. Induced moments are by Hirshfeld's partitioning.", "All of one atom's couplings add up to: Mn +105 meV. The model fades them out between 12 and 24 Å, and each sum is of the faded ones, though the chief couplings are given whole.", "In the model this order is stable against every small turn, so no spiral, canting or other order lies lower.", "The magnons are from linear spin-wave theory without anisotropy, and the stiffness D of ħω = Dq² is 146 meV Å², the geometric mean of three principal values that run from 60 to 850. That is an exchange stiffness A of 2.6 pJ/m. But the long waves depend too much on distant couplings for that to be given as a value. The higher magnons would be broadened by the electrons' spin flips.", "The response is on a k-mesh of 1,125 points, with a smearing of 0.1 eV.", "A metal's distant couplings converge slowly. In our test on 142 metals of up to 16 atoms, by the force theorem, a k-mesh 1.5 times as fine, with the couplings faded out by 36 Å, changed the mean-field temperature by a median 1%. It changed those stiffnesses and magnon speeds that we would give as values by a median 3%, and one in ten by over 14%, and it reversed the order's stability against small turns in 9 of the metals."]}, "run_times": {"this_property": ["r²SCAN single point (5 atoms, 147 k-points, spin-polarised, light settings): 7 s on 4 vCPUs (AMD EPYC).", "r²SCAN single point with exchange couplings (5 atoms, 1,125 k-points, spin-polarised): 6.8 min on 4 vCPUs (Intel Xeon).", "UppASD, classical Heisenberg Monte Carlo temperature scan with the model's ground state and spin waves (1 spin and 320 couplings per cell, supercells of some thousands of spins): 5.2 min on 2 vCPUs (AMD EPYC).", "Together these used 38 vCPU-minutes."]}}